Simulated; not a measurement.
{"material": "amorphous Hf₀.₅In₀.₅O₁.₅N₀.₁₇ on 4H-SiC", "family": "amorphous insulators on GaN and silicon carbide", "design": {"channel": "4H-SiC", "host": "Hf", "guest": "In", "share": 0.5, "nitrogen": 0.1}, "what": "one periodic stack of amorphous Hf₀.₅In₀.₅O₁.₅N₀.₁₇ and 4H-SiC(0001), with two interfaces", "formula": "Hf19In19C120H24N7O68Si120", "method": "Quenched from the melt with the learned potential PET-MAD, and partly relaxed in r²SCAN with the channel's inner planes held. The barriers use this stack's line-up, HSE06 edges for the channel, and dielectric-dependent PBE0 edges for the vibrating glass. The channel is two mirrored halves, whose backs are capped with hydrogen and face each other across a gap.", "check_against_measurements": {"summary": "Barriers for holes were compared with 18 photoemission values from three groups, mostly of simple oxides on GaN. A change of insulator within one group's values was 0.63 eV off, against 1.03 eV for predicting no change, but among the metal oxides alone it was hardly better than predicting no change. Barriers for electrons failed the same check (1.6 eV off, no better than no change), and oxynitrides, the interface's own dipole and the other properties are unchecked.", "properties": {"barrier for holes": {"bar": "missed, with an error in a change of 0.63 eV, where 0.5 was allowed and predicting no change gives 1.03", "least_change_taken_as_resolved": "0.65 eV"}}, "failed": {"barrier for electrons": "an error in a change of 1.63 eV, against a bar of 0.50 and 1.60 for predicting no change"}}, "known_limit": "Against 12 measured cases on GaN and SiC, ten of this method's conduction edges were within about 0.8 eV, as often high as low. MgO's was about 3 eV too low, and that of an oxide of Al and Ti 1.5 eV too high. So a change in the barrier for electrons between insulators was no better than predicting none.", "caveats": ["By our own rule, a cell is partly crystallised if its cations' strongest Bragg peak is over half a perfect crystal's. Glassy ones have 0.15 to 0.4 of it, and some lie between.", "The hybrid's gaps of these glasses can miss those of real films by about 2 eV either way. Silica's is 9.9 eV against a measured 8.9 (Afanas'ev and Stesmans, 2000), and MgO's barriers on GaN are 2.3 eV for holes and 0.1 for electrons, against a measured 1.2 and 2.8 (Supardan and colleagues, 2019)."], "against_photoemission": "This very pair wasn't compared. In the check's Al₂Hf₂O₇ on 4H-SiC, the insulator's conduction edge over the channel's valence edge is 0.24 eV below one group's measured value, and the barrier for holes is 1.01 eV above one group's measured value. In the check's HfO₂ on 4H-SiC, the insulator's conduction edge over the channel's valence edge is 0.23 eV above one group's measured value, and the barrier for holes is 0.57 eV above one group's measured value. Nitrogen moves the valence edge, and this design may miss by another amount.", "quench_ps": 13.8, "partly_crystallised": false, "strongest_bragg_peak_of_the_cations": 0.353, "barriers_ev": {"electrons": -1.129, "holes": 1.599}, "r2scan_gap_at_one_k_point_ev": 1.723, "largest_force_left_ev_angstrom": 0.103, "structure_from_learned_potential": {"lattice_angstrom": [[9.228, 5.328, 0.0], [-9.228, 5.328, 0.0], [0.0, 0.0, 44.116]], "sites_fractional": [["Si", 0.0052, 0.505, 0.6226], ["Si", 0.1728, 0.8404, 0.6196], ["Si", 0.005, 0.0038, 0.6221], ["Si", 0.1733, 0.3364, 0.6224], ["Si", 0.3361, 0.665, 0.6211], ["Si", 0.3351, 0.1693, 0.6203], ["Si", 0.5056, 0.5017, 0.6214], ["Si", 0.6682, 0.8353, 0.6222], ["Si", 0.503, 0.0039, 0.6198], ["Si", 0.6696, 0.3351, 0.6203], ["Si", 0.8424, 0.672, 0.6213], ["Si", 0.8341, 0.1683, 0.6239], ["C", 0.1702, 0.6691, 0.6074], ["C", 0.3377, 0.0043, 0.6059], ["C", 0.1681, 0.1695, 0.6068], ["C", 0.3382, 0.5005, 0.607], ["C", 0.5015, 0.8342, 0.6072], ["C", 0.5034, 0.3358, 0.6067], ["C", 0.6721, 0.6696, 0.6081], ["C", 0.8358, 0.0021, 0.6084], ["C", 0.6707, 0.1693, 0.6067], ["C", 0.8382, 0.5029, 0.6075], ["C", 0.0043, 0.8378, 0.6066], ["C", 0.0037, 0.3362, 0.6092], ["Si", 0.167, 0.6666, 0.5643], ["Si", 0.334, 0.0008, 0.5636], ["Si", 0.1664, 0.1672, 0.5642], ["Si", 0.334, 0.4997, 0.5642], ["Si", 0.5002, 0.8333, 0.5642], ["Si", 0.5004, 0.3338, 0.564], ["Si", 0.6676, 0.6672, 0.5646], ["Si", 0.8337, 0.0006, 0.5649], ["Si", 0.6677, 0.1671, 0.5641], ["Si", 0.8345, 0.5005, 0.5643], ["Si", 0.0003, 0.8342, 0.564], ["Si", 0.0004, 0.3336, 0.5652], ["C", 0.1667, 0.5, 0.55], ["C", 0.3333, 0.8333, 0.55], ["C", 0.1667, 1.0, 0.55], ["C", 0.3333, 0.3333, 0.55], ["C", 0.5, 0.6667, 0.55], ["C", 0.5, 0.1667, 0.55], ["C", 0.6667, 0.5, 0.55], ["C", 0.8333, 0.8333, 0.55], ["C", 0.6667, 1.0, 0.55], ["C", 0.8333, 0.3333, 0.55], ["C", 0.0, 0.6667, 0.55], ["C", 0.0, 0.1667, 0.55], ["Si", 0.1667, 0.5, 0.507], ["Si", 0.3333, 0.8333, 0.507], ["Si", 0.1667, 1.0, 0.507], ["Si", 0.3333, 0.3333, 0.507], ["Si", 0.5, 0.6667, 0.507], ["Si", 0.5, 0.1667, 0.507], ["Si", 0.6667, 0.5, 0.507], ["Si", 0.8333, 0.8333, 0.507], ["Si", 0.6667, 1.0, 0.507], ["Si", 0.8333, 0.3333, 0.507], ["Si", 0.0, 0.6667, 0.507], ["Si", 0.0, 0.1667, 0.507], ["C", 0.1667, 0.6667, 0.4927], ["C", 0.3333, 0.0, 0.4927], ["C", 0.1667, 0.1667, 0.4927], ["C", 0.3333, 0.5, 0.4927], ["C", 0.5, 0.8333, 0.4927], ["C", 0.5, 0.3333, 0.4927], ["C", 0.6667, 0.6667, 0.4927], ["C", 0.8333, 0.0, 0.4927], ["C", 0.6667, 0.1667, 0.4927], ["C", 0.8333, 0.5, 0.4927], ["C", 0.0, 0.8333, 0.4927], ["C", 0.0, 0.3333, 0.4927], ["Si", 0.1667, 0.6667, 0.45], ["Si", 0.3333, 0.0, 0.45], ["Si", 0.1667, 0.1667, 0.45], ["Si", 0.3333, 0.5, 0.45], ["Si", 0.5, 0.8333, 0.45], ["Si", 0.5, 0.3333, 0.45], ["Si", 0.6667, 0.6667, 0.45], ["Si", 0.8333, 0.0, 0.45], ["Si", 0.6667, 0.1667, 0.45], ["Si", 0.8333, 0.5, 0.45], ["Si", 0.0, 0.8333, 0.45], ["Si", 0.0, 0.3333, 0.45], ["C", 1.0, 0.5, 0.4358], ["C", 0.1667, 0.8333, 0.4358], ["C", 0.0, 0.0, 0.4358], ["C", 0.1667, 0.3333, 0.4358], ["C", 0.3333, 0.6667, 0.4358], ["C", 0.3333, 0.1667, 0.4358], ["C", 0.5, 0.5, 0.4358], ["C", 0.6667, 0.8333, 0.4358], ["C", 0.5, 1.0, 0.4358], ["C", 0.6667, 0.3333, 0.4358], ["C", 0.8333, 0.6667, 0.4358], ["C", 0.8333, 0.1667, 0.4358], ["Si", 1.0, 0.5, 0.3929], ["Si", 0.1667, 0.8333, 0.3929], ["Si", 0.0, 0.0, 0.3929], ["Si", 0.1667, 0.3333, 0.3929], ["Si", 0.3333, 0.6667, 0.3929], ["Si", 0.3333, 0.1667, 0.3929], ["Si", 0.5, 0.5, 0.3929], ["Si", 0.6667, 0.8333, 0.3929], ["Si", 0.5, 1.0, 0.3929], ["Si", 0.6667, 0.3333, 0.3929], ["Si", 0.8333, 0.6667, 0.3929], ["Si", 0.8333, 0.1667, 0.3929], ["C", 0.1667, 0.6667, 0.3786], ["C", 0.3333, 0.0, 0.3786], ["C", 0.1667, 0.1667, 0.3786], ["C", 0.3333, 0.5, 0.3786], ["C", 0.5, 0.8333, 0.3786], ["C", 0.5, 0.3333, 0.3786], ["C", 0.6667, 0.6667, 0.3786], ["C", 0.8333, 0.0, 0.3786], ["C", 0.6667, 0.1667, 0.3786], ["C", 0.8333, 0.5, 0.3786], ["C", 0.0, 0.8333, 0.3786], ["C", 0.0, 0.3333, 0.3786], ["H", 0.1667, 0.6667, 0.3543], ["H", 0.3333, 0.0, 0.3543], ["H", 0.1667, 0.1667, 0.3543], ["H", 0.3333, 0.5, 0.3543], ["H", 0.5, 0.8333, 0.3543], ["H", 0.5, 0.3333, 0.3543], ["H", 0.6667, 0.6667, 0.3543], ["H", 0.8333, 0.0, 0.3543], ["H", 0.6667, 0.1667, 0.3543], ["H", 0.8333, 0.5, 0.3543], ["H", 0.0, 0.8333, 0.3543], ["H", 0.0, 0.3333, 0.3543], ["Si", 0.9989, 0.499, 0.0001], ["Si", 0.1672, 0.8314, 0.9984], ["Si", 0.9964, 0.9995, 0.0016], ["Si", 0.1645, 0.3325, 0.0002], ["Si", 0.3305, 0.6611, 0.9987], ["Si", 0.3318, 0.164, 0.0003], ["Si", 0.4987, 0.4972, 0.9983], ["Si", 0.6663, 0.833, 0.9977], ["Si", 0.4979, 0.9978, 0.9996], ["Si", 0.6605, 0.3298, 0.9997], ["Si", 0.8364, 0.67, 0.9996], ["Si", 0.8302, 0.1663, 0.9998], ["C", 0.1651, 0.6649, 0.0139], ["C", 0.3322, 0.998, 0.014], ["C", 0.1659, 0.1663, 0.014], ["C", 0.332, 0.4972, 0.014], ["C", 0.4983, 0.8311, 0.0129], ["C", 0.4971, 0.3306, 0.0144], ["C", 0.6666, 0.6661, 0.0131], ["C", 0.8301, 0.0001, 0.0142], ["C", 0.6637, 0.1651, 0.0139], ["C", 0.8305, 0.4982, 0.013], ["C", 0.0022, 0.8343, 0.0144], ["C", 0.9981, 0.3322, 0.0143], ["Si", 0.1665, 0.6665, 0.0567], ["Si", 0.3331, 0.9994, 0.0568], ["Si", 0.1669, 0.167, 0.0571], ["Si", 0.3333, 0.4998, 0.0567], ["Si", 0.4998, 0.8328, 0.0563], ["Si", 0.4996, 0.3331, 0.0569], ["Si", 0.6664, 0.6667, 0.0562], ["Si", 0.8322, 0.9997, 0.0569], ["Si", 0.6659, 0.1661, 0.0569], ["Si", 0.8326, 0.4998, 0.0566], ["Si", 0.0005, 0.8333, 0.057], ["Si", 1.0, 0.3333, 0.0571], ["C", 0.1667, 0.5, 0.0712], ["C", 0.3333, 0.8333, 0.0712], ["C", 0.1667, 1.0, 0.0712], ["C", 0.3333, 0.3333, 0.0712], ["C", 0.5, 0.6667, 0.0712], ["C", 0.5, 0.1667, 0.0712], ["C", 0.6667, 0.5, 0.0712], ["C", 0.8333, 0.8333, 0.0712], ["C", 0.6667, 1.0, 0.0712], ["C", 0.8333, 0.3333, 0.0712], ["C", 0.0, 0.6667, 0.0712], ["C", 0.0, 0.1667, 0.0712], ["Si", 0.1667, 0.5, 0.1141], ["Si", 0.3333, 0.8333, 0.1141], ["Si", 0.1667, 1.0, 0.1141], ["Si", 0.3333, 0.3333, 0.1141], ["Si", 0.5, 0.6667, 0.1141], ["Si", 0.5, 0.1667, 0.1141], ["Si", 0.6667, 0.5, 0.1141], ["Si", 0.8333, 0.8333, 0.1141], ["Si", 0.6667, 1.0, 0.1141], ["Si", 0.8333, 0.3333, 0.1141], ["Si", 0.0, 0.6667, 0.1141], ["Si", 0.0, 0.1667, 0.1141], ["C", 0.1667, 0.6667, 0.1284], ["C", 0.3333, 0.0, 0.1284], ["C", 0.1667, 0.1667, 0.1284], ["C", 0.3333, 0.5, 0.1284], ["C", 0.5, 0.8333, 0.1284], ["C", 0.5, 0.3333, 0.1284], ["C", 0.6667, 0.6667, 0.1284], ["C", 0.8333, 0.0, 0.1284], ["C", 0.6667, 0.1667, 0.1284], ["C", 0.8333, 0.5, 0.1284], ["C", 0.0, 0.8333, 0.1284], ["C", 0.0, 0.3333, 0.1284], ["Si", 0.1667, 0.6667, 0.1712], ["Si", 0.3333, 0.0, 0.1712], ["Si", 0.1667, 0.1667, 0.1712], ["Si", 0.3333, 0.5, 0.1712], ["Si", 0.5, 0.8333, 0.1712], ["Si", 0.5, 0.3333, 0.1712], ["Si", 0.6667, 0.6667, 0.1712], ["Si", 0.8333, 0.0, 0.1712], ["Si", 0.6667, 0.1667, 0.1712], ["Si", 0.8333, 0.5, 0.1712], ["Si", 0.0, 0.8333, 0.1712], ["Si", 0.0, 0.3333, 0.1712], ["C", 1.0, 0.5, 0.1854], ["C", 0.1667, 0.8333, 0.1854], ["C", 0.0, 0.0, 0.1854], ["C", 0.1667, 0.3333, 0.1854], ["C", 0.3333, 0.6667, 0.1854], ["C", 0.3333, 0.1667, 0.1854], ["C", 0.5, 0.5, 0.1854], ["C", 0.6667, 0.8333, 0.1854], ["C", 0.5, 1.0, 0.1854], ["C", 0.6667, 0.3333, 0.1854], ["C", 0.8333, 0.6667, 0.1854], ["C", 0.8333, 0.1667, 0.1854], ["Si", 1.0, 0.5, 0.2283], ["Si", 0.1667, 0.8333, 0.2283], ["Si", 0.0, 0.0, 0.2283], ["Si", 0.1667, 0.3333, 0.2283], ["Si", 0.3333, 0.6667, 0.2283], ["Si", 0.3333, 0.1667, 0.2283], ["Si", 0.5, 0.5, 0.2283], ["Si", 0.6667, 0.8333, 0.2283], ["Si", 0.5, 1.0, 0.2283], ["Si", 0.6667, 0.3333, 0.2283], ["Si", 0.8333, 0.6667, 0.2283], ["Si", 0.8333, 0.1667, 0.2283], ["C", 0.1667, 0.6667, 0.2426], ["C", 0.3333, 0.0, 0.2426], ["C", 0.1667, 0.1667, 0.2426], ["C", 0.3333, 0.5, 0.2426], ["C", 0.5, 0.8333, 0.2426], ["C", 0.5, 0.3333, 0.2426], ["C", 0.6667, 0.6667, 0.2426], ["C", 0.8333, 0.0, 0.2426], ["C", 0.6667, 0.1667, 0.2426], ["C", 0.8333, 0.5, 0.2426], ["C", 0.0, 0.8333, 0.2426], ["C", 0.0, 0.3333, 0.2426], ["H", 0.1667, 0.6667, 0.2668], ["H", 0.3333, 0.0, 0.2668], ["H", 0.1667, 0.1667, 0.2668], ["H", 0.3333, 0.5, 0.2668], ["H", 0.5, 0.8333, 0.2668], ["H", 0.5, 0.3333, 0.2668], ["H", 0.6667, 0.6667, 0.2668], ["H", 0.8333, 0.0, 0.2668], ["H", 0.6667, 0.1667, 0.2668], ["H", 0.8333, 0.5, 0.2668], ["H", 0.0, 0.8333, 0.2668], ["H", 0.0, 0.3333, 0.2668], ["N", 0.3095, 0.2896, 0.7157], ["O", 0.8496, 0.8138, 0.8462], ["O", 0.1817, 0.4627, 0.7154], ["O", 0.5631, 0.5188, 0.7222], ["O", 0.8254, 0.1755, 0.9627], ["O", 0.0971, 0.0866, 0.9137], ["In", 0.7195, 0.092, 0.7558], ["O", 0.0117, 0.6632, 0.7701], ["O", 0.6681, 0.3357, 0.6575], ["O", 0.2959, 0.7325, 0.8318], ["O", 0.0714, 0.8331, 0.8926], ["O", 0.6444, 0.8806, 0.7742], ["Hf", 0.8569, 0.6413, 0.8734], ["O", 0.2095, 0.2757, 0.7839], ["O", 0.8647, 0.3886, 0.8006], ["Hf", 0.4763, 0.2868, 0.739], ["In", 0.3141, 0.9467, 0.7412], ["O", 0.7989, 0.8238, 0.7229], ["Hf", 0.4778, 0.1542, 0.9305], ["Hf", 0.2251, 0.1178, 0.8057], ["O", 0.5058, 0.0104, 0.6571], ["O", 0.0328, 0.9544, 0.7824], ["O", 0.7109, 0.4685, 0.8456], ["In", 0.6597, 0.655, 0.938], ["O", 0.0171, 0.1028, 0.8317], ["Hf", 0.6163, 0.7025, 0.7491], ["O", 0.3379, 0.6519, 0.6582], ["In", 0.7007, 0.5238, 0.6868], ["In", 0.8453, 0.4458, 0.7533], ["O", 0.7717, 0.7272, 0.7795], ["N", 0.1725, 0.8338, 0.9592], ["O", 0.3245, 0.1672, 0.6565], ["O", 0.2059, 0.6666, 0.9027], ["In", 0.2935, 0.4663, 0.807], ["O", 0.6747, 0.8381, 0.9609], ["Hf", 0.0648, 0.7041, 0.6874], ["O", 0.9939, 0.4876, 0.9625], ["O", 0.1392, 0.489, 0.776], ["In", 0.0643, 0.5847, 0.8108], ["N", 0.8764, 0.2831, 0.7318], ["O", 0.0131, 0.0079, 0.6595], ["O", 0.634, 0.3766, 0.7737], ["Hf", 0.4895, 0.8979, 0.8092], ["O", 0.6576, 0.8981, 0.832], ["Hf", 0.1583, 0.4911, 0.9325], ["O", 0.896, 0.6198, 0.717], ["In", 0.3238, 0.3273, 0.9346], ["O", 0.0331, 0.6782, 0.848], ["In", 0.497, 0.4056, 0.8635], ["In", 0.316, 0.6043, 0.8699], ["Hf", 0.3625, 0.4716, 0.6934], ["O", 0.3354, 0.1622, 0.9625], ["O", 0.2438, 0.7489, 0.7119], ["O", 0.6579, 0.8338, 0.6596], ["In", 0.9187, 0.1064, 0.9302], ["O", 0.8549, 0.6892, 0.9624], ["O", 0.6704, 0.35, 0.7151], ["Hf", 0.1969, 0.1024, 0.6925], ["O", 0.4345, 0.2733, 0.9021], ["O", 0.2794, 0.449, 0.9037], ["In", 0.6759, 0.7983, 0.875], ["O", 0.8509, 0.5204, 0.9075], ["O", 0.6592, 0.1919, 0.9097], ["O", 0.9735, 0.3223, 0.9136], ["O", 0.638, 0.9961, 0.7112], ["O", 0.347, 0.8185, 0.7713], ["Hf", 0.2393, 0.8568, 0.8639], ["Hf", 0.3315, 0.8185, 0.9363], ["O", 0.8377, 0.7965, 0.9094], ["In", 0.9993, 0.3253, 0.6877], ["O", 0.5126, 0.5016, 0.6592], ["O", 0.9899, 0.9997, 0.9644], ["O", 0.424, 0.5968, 0.7718], ["O", 0.4872, 0.9982, 0.9614], ["O", 0.3656, 0.9774, 0.9037], ["Hf", 0.2794, 0.6318, 0.7465], ["O", 0.1898, 0.9901, 0.8428], ["Hf", 0.6343, 0.1747, 0.6899], ["O", 0.1098, 0.9041, 0.7171], ["Hf", 0.0222, 0.8657, 0.9359], ["N", 0.432, 0.1091, 0.7108], ["O", 0.016, 0.5211, 0.6611], ["Hf", 0.6459, 0.2964, 0.8156], ["N", 0.4968, 0.4851, 0.9603], ["In", 0.0227, 0.0004, 0.8713], ["O", 0.4509, 0.9964, 0.8443], ["O", 0.1258, 0.4419, 0.8377], ["Hf", 0.8332, 0.9167, 0.8055], ["Hf", 0.8239, 0.3588, 0.9322], ["O", 0.4286, 0.2637, 0.8252], ["O", 0.0241, 0.1343, 0.7113], ["In", 0.8303, 0.9821, 0.6884], ["In", 0.6246, 0.0433, 0.8754], ["O", 0.8627, 0.6751, 0.6587], ["O", 0.4545, 0.68, 0.7164], ["N", 0.3142, 0.6497, 0.9604], ["N", 0.8212, 0.1663, 0.663], ["O", 0.1554, 0.3291, 0.9622], ["O", 0.6256, 0.5899, 0.8893], ["O", 0.7406, 0.2113, 0.845], ["O", 0.4371, 0.5461, 0.8421], ["O", 0.1744, 0.8497, 0.6565], ["In", 0.4693, 0.8312, 0.684], ["In", 0.0594, 0.2645, 0.7518], ["O", 0.3377, 0.115, 0.77], ["O", 0.5852, 0.0983, 0.7897], ["O", 0.8118, 0.0234, 0.8881], ["O", 0.1874, 0.3468, 0.66], ["In", 0.9339, 0.2497, 0.8279], ["Hf", 0.9499, 0.7963, 0.7506], ["O", 0.6514, 0.3132, 0.9618], ["O", 0.4955, 0.8109, 0.8898], ["O", 0.8899, 0.1218, 0.7857]]}, "structure_after_r2scan": {"lattice_angstrom": [[9.228, 5.328, 0.0], [-9.228, 5.328, 0.0], [0.0, 0.0, 44.116]], "sites_fractional": [["Si", 0.0042, 0.5035, 0.6221], ["Si", 0.1717, 0.8391, 0.6196], ["Si", 0.002, 0.0015, 0.6209], ["Si", 0.1736, 0.3343, 0.6223], ["Si", 0.3347, 0.6645, 0.6214], ["Si", 0.3338, 0.1657, 0.6209], ["Si", 0.504, 0.5004, 0.6214], ["Si", 0.6668, 0.8329, 0.6215], ["Si", 0.5032, 0.0045, 0.6207], ["Si", 0.6688, 0.3339, 0.6205], ["Si", 0.8411, 0.6706, 0.6209], ["Si", 0.834, 0.1677, 0.6234], ["C", 0.1692, 0.6683, 0.6073], ["C", 0.3375, 0.0026, 0.6061], ["C", 0.168, 0.1678, 0.6068], ["C", 0.3371, 0.5, 0.6072], ["C", 0.5005, 0.8341, 0.6075], ["C", 0.5016, 0.3337, 0.6071], ["C", 0.6709, 0.6676, 0.6078], ["C", 0.834, 0.0007, 0.6078], ["C", 0.67, 0.1685, 0.6068], ["C", 0.8371, 0.5015, 0.6073], ["C", 0.0034, 0.8365, 0.6063], ["C", 0.0042, 0.3354, 0.6091], ["Si", 0.1669, 0.6666, 0.5643], ["Si", 0.3342, 0.0005, 0.5638], ["Si", 0.1667, 0.167, 0.5642], ["Si", 0.3338, 0.4996, 0.5643], ["Si", 0.4998, 0.8335, 0.5644], ["Si", 0.4999, 0.3332, 0.5642], ["Si", 0.6675, 0.6667, 0.5644], ["Si", 0.8332, 0.0003, 0.5646], ["Si", 0.6673, 0.1668, 0.5642], ["Si", 0.8342, 0.5002, 0.5643], ["Si", 0.0002, 0.8339, 0.5638], ["Si", 0.0006, 0.3335, 0.565], ["C", 0.1667, 0.5, 0.55], ["C", 0.3333, 0.8333, 0.55], ["C", 0.1667, 1.0, 0.55], ["C", 0.3333, 0.3333, 0.55], ["C", 0.5, 0.6667, 0.55], ["C", 0.5, 0.1667, 0.55], ["C", 0.6667, 0.5, 0.55], ["C", 0.8333, 0.8333, 0.55], ["C", 0.6667, 1.0, 0.55], ["C", 0.8333, 0.3333, 0.55], ["C", 0.0, 0.6667, 0.55], ["C", 0.0, 0.1667, 0.55], ["Si", 0.1667, 0.5, 0.507], ["Si", 0.3333, 0.8333, 0.507], ["Si", 0.1667, 1.0, 0.507], ["Si", 0.3333, 0.3333, 0.507], ["Si", 0.5, 0.6667, 0.507], ["Si", 0.5, 0.1667, 0.507], ["Si", 0.6667, 0.5, 0.507], ["Si", 0.8333, 0.8333, 0.507], ["Si", 0.6667, 1.0, 0.507], ["Si", 0.8333, 0.3333, 0.507], ["Si", 0.0, 0.6667, 0.507], ["Si", 0.0, 0.1667, 0.507], ["C", 0.1667, 0.6667, 0.4927], ["C", 0.3333, 0.0, 0.4927], ["C", 0.1667, 0.1667, 0.4927], ["C", 0.3333, 0.5, 0.4927], ["C", 0.5, 0.8333, 0.4927], ["C", 0.5, 0.3333, 0.4927], ["C", 0.6667, 0.6667, 0.4927], ["C", 0.8333, 0.0, 0.4927], ["C", 0.6667, 0.1667, 0.4927], ["C", 0.8333, 0.5, 0.4927], ["C", 0.0, 0.8333, 0.4927], ["C", 0.0, 0.3333, 0.4927], ["Si", 0.1667, 0.6667, 0.45], ["Si", 0.3333, 0.0, 0.45], ["Si", 0.1667, 0.1667, 0.45], ["Si", 0.3333, 0.5, 0.45], ["Si", 0.5, 0.8333, 0.45], ["Si", 0.5, 0.3333, 0.45], ["Si", 0.6667, 0.6667, 0.45], ["Si", 0.8333, 0.0, 0.45], ["Si", 0.6667, 0.1667, 0.45], ["Si", 0.8333, 0.5, 0.45], ["Si", 0.0, 0.8333, 0.45], ["Si", 0.0, 0.3333, 0.45], ["C", 1.0, 0.5, 0.4358], ["C", 0.1667, 0.8333, 0.4358], ["C", 0.0, 0.0, 0.4358], ["C", 0.1667, 0.3333, 0.4358], ["C", 0.3333, 0.6667, 0.4358], ["C", 0.3333, 0.1667, 0.4358], ["C", 0.5, 0.5, 0.4358], ["C", 0.6667, 0.8333, 0.4358], ["C", 0.5, 1.0, 0.4358], ["C", 0.6667, 0.3333, 0.4358], ["C", 0.8333, 0.6667, 0.4358], ["C", 0.8333, 0.1667, 0.4358], ["Si", 1.0, 0.5, 0.3929], ["Si", 0.1667, 0.8333, 0.3929], ["Si", 0.0, 0.0, 0.3929], ["Si", 0.1667, 0.3333, 0.3929], ["Si", 0.3333, 0.6667, 0.3929], ["Si", 0.3333, 0.1667, 0.3929], ["Si", 0.5, 0.5, 0.3929], ["Si", 0.6667, 0.8333, 0.3929], ["Si", 0.5, 1.0, 0.3929], ["Si", 0.6667, 0.3333, 0.3929], ["Si", 0.8333, 0.6667, 0.3929], ["Si", 0.8333, 0.1667, 0.3929], ["C", 0.1667, 0.6667, 0.3786], ["C", 0.3333, 0.0, 0.3786], ["C", 0.1667, 0.1667, 0.3786], ["C", 0.3333, 0.5, 0.3786], ["C", 0.5, 0.8333, 0.3786], ["C", 0.5, 0.3333, 0.3786], ["C", 0.6667, 0.6667, 0.3786], ["C", 0.8333, 0.0, 0.3786], ["C", 0.6667, 0.1667, 0.3786], ["C", 0.8333, 0.5, 0.3786], ["C", 0.0, 0.8333, 0.3786], ["C", 0.0, 0.3333, 0.3786], ["H", 0.1667, 0.6667, 0.3543], ["H", 0.3333, 0.0, 0.3543], ["H", 0.1667, 0.1667, 0.3543], ["H", 0.3333, 0.5, 0.3543], ["H", 0.5, 0.8333, 0.3543], ["H", 0.5, 0.3333, 0.3543], ["H", 0.6667, 0.6667, 0.3543], ["H", 0.8333, 0.0, 0.3543], ["H", 0.6667, 0.1667, 0.3543], ["H", 0.8333, 0.5, 0.3543], ["H", 0.0, 0.8333, 0.3543], ["H", 0.0, 0.3333, 0.3543], ["Si", 0.9969, 0.4981, 0.0004], ["Si", 0.165, 0.8311, 0.9988], ["Si", 0.9949, 0.9992, 0.0017], ["Si", 0.163, 0.3318, 0.0007], ["Si", 0.3282, 0.6605, 0.9991], ["Si", 0.3303, 0.1638, 0.0007], ["Si", 0.4972, 0.4971, 0.9986], ["Si", 0.665, 0.8333, 0.9979], ["Si", 0.496, 0.9972, 0.9999], ["Si", 0.6589, 0.3288, 0.0], ["Si", 0.8343, 0.6694, 0.9998], ["Si", 0.8287, 0.1656, 0.0001], ["C", 0.1631, 0.6643, 0.014], ["C", 0.3308, 0.9978, 0.0141], ["C", 0.1643, 0.1657, 0.0141], ["C", 0.3308, 0.4969, 0.0142], ["C", 0.4969, 0.8307, 0.0129], ["C", 0.496, 0.3306, 0.0144], ["C", 0.6652, 0.6661, 0.0132], ["C", 0.829, 0.9998, 0.0143], ["C", 0.6622, 0.1643, 0.0141], ["C", 0.8289, 0.4979, 0.013], ["C", 0.0001, 0.8338, 0.0144], ["C", 0.9967, 0.3318, 0.0144], ["Si", 0.1661, 0.6663, 0.0567], ["Si", 0.3328, 0.9993, 0.0569], ["Si", 0.1666, 0.1668, 0.0571], ["Si", 0.333, 0.4996, 0.0568], ["Si", 0.4995, 0.8327, 0.0563], ["Si", 0.4994, 0.3329, 0.057], ["Si", 0.6662, 0.6666, 0.0563], ["Si", 0.832, 0.9997, 0.057], ["Si", 0.6655, 0.1658, 0.057], ["Si", 0.8323, 0.4996, 0.0566], ["Si", 0.0003, 0.8332, 0.057], ["Si", 0.9997, 0.3332, 0.0571], ["C", 0.1667, 0.5, 0.0712], ["C", 0.3333, 0.8333, 0.0712], ["C", 0.1667, 1.0, 0.0712], ["C", 0.3333, 0.3333, 0.0712], ["C", 0.5, 0.6667, 0.0712], ["C", 0.5, 0.1667, 0.0712], ["C", 0.6667, 0.5, 0.0712], ["C", 0.8333, 0.8333, 0.0712], ["C", 0.6667, 1.0, 0.0712], ["C", 0.8333, 0.3333, 0.0712], ["C", 0.0, 0.6667, 0.0712], ["C", 0.0, 0.1667, 0.0712], ["Si", 0.1667, 0.5, 0.1141], ["Si", 0.3333, 0.8333, 0.1141], ["Si", 0.1667, 1.0, 0.1141], ["Si", 0.3333, 0.3333, 0.1141], ["Si", 0.5, 0.6667, 0.1141], ["Si", 0.5, 0.1667, 0.1141], ["Si", 0.6667, 0.5, 0.1141], ["Si", 0.8333, 0.8333, 0.1141], ["Si", 0.6667, 1.0, 0.1141], ["Si", 0.8333, 0.3333, 0.1141], ["Si", 0.0, 0.6667, 0.1141], ["Si", 0.0, 0.1667, 0.1141], ["C", 0.1667, 0.6667, 0.1284], ["C", 0.3333, 0.0, 0.1284], ["C", 0.1667, 0.1667, 0.1284], ["C", 0.3333, 0.5, 0.1284], ["C", 0.5, 0.8333, 0.1284], ["C", 0.5, 0.3333, 0.1284], ["C", 0.6667, 0.6667, 0.1284], ["C", 0.8333, 0.0, 0.1284], ["C", 0.6667, 0.1667, 0.1284], ["C", 0.8333, 0.5, 0.1284], ["C", 0.0, 0.8333, 0.1284], ["C", 0.0, 0.3333, 0.1284], ["Si", 0.1667, 0.6667, 0.1712], ["Si", 0.3333, 0.0, 0.1712], ["Si", 0.1667, 0.1667, 0.1712], ["Si", 0.3333, 0.5, 0.1712], ["Si", 0.5, 0.8333, 0.1712], ["Si", 0.5, 0.3333, 0.1712], ["Si", 0.6667, 0.6667, 0.1712], ["Si", 0.8333, 0.0, 0.1712], ["Si", 0.6667, 0.1667, 0.1712], ["Si", 0.8333, 0.5, 0.1712], ["Si", 0.0, 0.8333, 0.1712], ["Si", 0.0, 0.3333, 0.1712], ["C", 1.0, 0.5, 0.1854], ["C", 0.1667, 0.8333, 0.1854], ["C", 0.0, 0.0, 0.1854], ["C", 0.1667, 0.3333, 0.1854], ["C", 0.3333, 0.6667, 0.1854], ["C", 0.3333, 0.1667, 0.1854], ["C", 0.5, 0.5, 0.1854], ["C", 0.6667, 0.8333, 0.1854], ["C", 0.5, 1.0, 0.1854], ["C", 0.6667, 0.3333, 0.1854], ["C", 0.8333, 0.6667, 0.1854], ["C", 0.8333, 0.1667, 0.1854], ["Si", 1.0, 0.5, 0.2283], ["Si", 0.1667, 0.8333, 0.2283], ["Si", 0.0, 0.0, 0.2283], ["Si", 0.1667, 0.3333, 0.2283], ["Si", 0.3333, 0.6667, 0.2283], ["Si", 0.3333, 0.1667, 0.2283], ["Si", 0.5, 0.5, 0.2283], ["Si", 0.6667, 0.8333, 0.2283], ["Si", 0.5, 1.0, 0.2283], ["Si", 0.6667, 0.3333, 0.2283], ["Si", 0.8333, 0.6667, 0.2283], ["Si", 0.8333, 0.1667, 0.2283], ["C", 0.1667, 0.6667, 0.2426], ["C", 0.3333, 0.0, 0.2426], ["C", 0.1667, 0.1667, 0.2426], ["C", 0.3333, 0.5, 0.2426], ["C", 0.5, 0.8333, 0.2426], ["C", 0.5, 0.3333, 0.2426], ["C", 0.6667, 0.6667, 0.2426], ["C", 0.8333, 0.0, 0.2426], ["C", 0.6667, 0.1667, 0.2426], ["C", 0.8333, 0.5, 0.2426], ["C", 0.0, 0.8333, 0.2426], ["C", 0.0, 0.3333, 0.2426], ["H", 0.1667, 0.6667, 0.2668], ["H", 0.3333, 0.0, 0.2668], ["H", 0.1667, 0.1667, 0.2668], ["H", 0.3333, 0.5, 0.2668], ["H", 0.5, 0.8333, 0.2668], ["H", 0.5, 0.3333, 0.2668], ["H", 0.6667, 0.6667, 0.2668], ["H", 0.8333, 0.0, 0.2668], ["H", 0.6667, 0.1667, 0.2668], ["H", 0.8333, 0.5, 0.2668], ["H", 0.0, 0.8333, 0.2668], ["H", 0.0, 0.3333, 0.2668], ["N", 0.3186, 0.2769, 0.7137], ["O", 0.8408, 0.812, 0.8455], ["O", 0.1809, 0.45, 0.7165], ["O", 0.5574, 0.5202, 0.7222], ["O", 0.822, 0.174, 0.963], ["O", 0.0869, 0.0824, 0.9131], ["In", 0.6861, 0.0863, 0.7538], ["O", 0.002, 0.6632, 0.7706], ["O", 0.6707, 0.3354, 0.6576], ["O", 0.2858, 0.7295, 0.8322], ["O", 0.0664, 0.8318, 0.8929], ["O", 0.6299, 0.8778, 0.7735], ["Hf", 0.8488, 0.6388, 0.8742], ["O", 0.1934, 0.2707, 0.7835], ["O", 0.8563, 0.3868, 0.8006], ["Hf", 0.4817, 0.2806, 0.74], ["In", 0.3053, 0.9405, 0.7414], ["O", 0.7956, 0.8186, 0.7223], ["Hf", 0.4731, 0.1521, 0.9311], ["Hf", 0.2151, 0.1155, 0.805], ["O", 0.5096, 0.0155, 0.6583], ["O", 0.0238, 0.9556, 0.7817], ["O", 0.7014, 0.4646, 0.8464], ["In", 0.6568, 0.6563, 0.9381], ["O", 0.0035, 0.0988, 0.8308], ["Hf", 0.6101, 0.7049, 0.7488], ["O", 0.3344, 0.6522, 0.6585], ["In", 0.697, 0.5275, 0.6864], ["In", 0.8427, 0.4475, 0.753], ["O", 0.7654, 0.7284, 0.7788], ["N", 0.1699, 0.8337, 0.9595], ["O", 0.3198, 0.1538, 0.6573], ["O", 0.1985, 0.6621, 0.9034], ["In", 0.2849, 0.4617, 0.8068], ["O", 0.6738, 0.8399, 0.961], ["Hf", 0.0582, 0.698, 0.6861], ["O", 0.9902, 0.4859, 0.9626], ["O", 0.1252, 0.4839, 0.7753], ["In", 0.0561, 0.5833, 0.8112], ["N", 0.861, 0.2802, 0.7294], ["O", 0.0038, 0.0038, 0.6584], ["O", 0.6321, 0.38, 0.7742], ["Hf", 0.4784, 0.894, 0.8098], ["O", 0.6472, 0.8928, 0.8314], ["Hf", 0.1536, 0.4874, 0.9331], ["O", 0.8953, 0.6234, 0.7168], ["In", 0.3238, 0.3294, 0.9353], ["O", 0.0249, 0.6751, 0.8486], ["In", 0.487, 0.4029, 0.8638], ["In", 0.3036, 0.5986, 0.87], ["Hf", 0.3646, 0.4663, 0.6947], ["O", 0.3328, 0.1622, 0.9629], ["O", 0.2278, 0.7391, 0.7129], ["O", 0.6565, 0.8274, 0.6588], ["In", 0.909, 0.0998, 0.9304], ["O", 0.8517, 0.6891, 0.9625], ["O", 0.6688, 0.3583, 0.7136], ["Hf", 0.1758, 0.1, 0.6907], ["O", 0.4306, 0.2715, 0.9025], ["O", 0.2739, 0.4445, 0.9035], ["In", 0.6653, 0.793, 0.8743], ["O", 0.845, 0.5184, 0.9078], ["O", 0.6546, 0.1882, 0.9105], ["O", 0.9685, 0.3187, 0.9141], ["O", 0.6528, 0.9866, 0.7093], ["O", 0.3333, 0.8096, 0.7724], ["Hf", 0.2307, 0.8559, 0.8643], ["Hf", 0.3276, 0.8164, 0.9366], ["O", 0.8329, 0.7927, 0.9088], ["In", 0.0037, 0.3252, 0.6868], ["O", 0.5092, 0.5006, 0.6592], ["O", 0.9882, 0.9986, 0.9645], ["O", 0.4153, 0.5898, 0.7713], ["O", 0.4822, 0.9946, 0.9616], ["O", 0.3602, 0.9755, 0.904], ["Hf", 0.2711, 0.6269, 0.7467], ["O", 0.1795, 0.9869, 0.8422], ["Hf", 0.6575, 0.1843, 0.6904], ["O", 0.1139, 0.9143, 0.7171], ["Hf", 0.0183, 0.8639, 0.9364], ["N", 0.4933, 0.1018, 0.723], ["O", 0.0141, 0.5176, 0.6608], ["Hf", 0.6389, 0.2955, 0.8164], ["N", 0.4961, 0.4869, 0.9604], ["In", 0.011, 0.9963, 0.8709], ["O", 0.442, 0.9933, 0.8452], ["O", 0.1173, 0.438, 0.8373], ["Hf", 0.8236, 0.9163, 0.8048], ["Hf", 0.8195, 0.3563, 0.9325], ["O", 0.4184, 0.2634, 0.8247], ["O", 0.0186, 0.1366, 0.7109], ["In", 0.8257, 0.9769, 0.6876], ["In", 0.6159, 0.0408, 0.8759], ["O", 0.8619, 0.6753, 0.6584], ["O", 0.4472, 0.6801, 0.7166], ["N", 0.3099, 0.648, 0.9605], ["N", 0.8264, 0.1665, 0.6625], ["O", 0.1543, 0.3288, 0.9626], ["O", 0.6185, 0.5872, 0.8892], ["O", 0.7326, 0.2108, 0.8457], ["O", 0.4269, 0.5428, 0.8422], ["O", 0.1719, 0.8474, 0.6566], ["In", 0.4744, 0.8321, 0.6833], ["In", 0.0366, 0.2583, 0.7525], ["O", 0.3254, 0.1095, 0.7696], ["O", 0.5734, 0.096, 0.7921], ["O", 0.8011, 0.0176, 0.8881], ["O", 0.1879, 0.3374, 0.6603], ["In", 0.9232, 0.247, 0.8272], ["Hf", 0.9443, 0.7975, 0.7504], ["O", 0.6483, 0.3111, 0.9622], ["O", 0.4865, 0.8065, 0.8897], ["O", 0.8692, 0.1179, 0.7845]]}, "definitions": "The barrier for holes is the channel's valence edge less the insulator's, and that for electrons is the insulator's conduction edge less the channel's. By our own rule, the glass's valence edge passes over one filled level for every 20 anions, which in oxides usually puts it 0.2 to 0.7 eV under the highest, and with nitrogen can put it further. Its conduction edge passes over up to as many empty levels that are spread over fewer than ten atoms.", "run_times": ["r²SCAN and HSE06 on the channel's crystal (8 atoms): 8 s on 16 vCPUs (Intel Xeon).", "melt, quench and vibrations of the glass with PET-MAD, 6 runs (112 atoms): 1,562 to 2,369 s each on 4 vCPUs (AMD EPYC, Intel Xeon).", "r²SCAN relaxation of the glass in the DFT code, 6 runs (112 atoms): 341 to 787 s each on 16 vCPUs (Intel Xeon).", "levels of the glass in the DFT code, once with HSE06 and twice with dielectric-dependent PBE0, 6 runs (112 atoms): 690 to 1,390 s each on 16 vCPUs (Intel Xeon).", "melt and quench of the insulator on the channel with PET-MAD, 10 runs (281 atoms): 722 to 1,488 s each on 16 vCPUs (AMD EPYC, Intel Xeon).", "r²SCAN relaxation of the stack in the DFT code, 10 runs (377 atoms): 362 to 804 s each on 16 vCPUs (Intel Xeon)."]}